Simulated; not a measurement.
{"formula": "KAuZrTe3", "space_group": "P2_1/m", "property": "effective masses", "method": {"name": "r²SCAN+rVV10 without spin–orbit coupling or phonons, as the bare bands' conductivity masses, averaged over each edge's carriers at 300 K", "program": "The DFT code and BoltzTraP2 26.3.1", "known_error": "Our tests don't cover masses that fail their checks, or that are from a gap under 0.1 eV."}, "notes": ["The remaining notes are on the crystal's structure and ground state.", "Without spin–orbit coupling, a narrow gap in r²SCAN+rVV10 of a compound of Sb, Te, Hg or Tl can be too wide as well as too narrow."], "caution": "Some of these results are doubtful; see the notes after them.", "structure": {"cell": {"a": 8.635, "b": 4.175, "c": 10.71, "beta": 110.66}, "sites": [["K", "2e", 0.2402, 0.25, 0.2092], ["Au", "2e", 0.4159, 0.25, 0.8918], ["Zr", "2e", 0.7981, 0.25, 0.3262], ["Te", "2e", 0.4212, 0.25, 0.64], ["Te", "2e", 0.7713, 0.25, 0.0545], ["Te", "2e", 0.9441, 0.25, 0.626]], "relaxed_in": "r²SCAN+rVV10", "starting_structure": "a calculated one from the Alexandria database"}, "values": {"electron_mass_mₑ": null, "hole_mass_mₑ": null}, "ground_state": {"method": "r²SCAN+rVV10", "program": "dft", "energy_above_hull_meV_per_atom": 0, "magnetic_order": "none"}, "notes_on_the_results": {"notes": ["Carrier masses, by BoltzTraP2 on the DFT code's bands in r²SCAN+rVV10 without spin–orbit coupling, whose gap is 0.10 eV. They are averaged over the carriers in all of a band edge's valleys at 300 K, with one relaxation time. Below, k is in the reciprocal axes of the conventional cell. The figures in these notes are only a guide, and aren't given as values.", "Electrons, whose edge lies at the zone-boundary point k = (0, 0, 0.5): 0.27 mₑ along b, 0.66 at 4° from a and 2.25 at 4° from the normal to the ab plane, with a harmonic mean of 0.52. Their density-of-states mass, with all bands and valleys, is 0.73 mₑ. At the edge's own wavevector, the next band lies 0.43 eV higher. Among the states within 0.1 eV of the edge, that vertical distance falls to about 0.15 eV.", "Holes, whose edge lies at Γ: 0.18 mₑ along b, 0.93 along [101] and 4.11 at 12° from [10−1], with a harmonic mean of 0.43. Their density-of-states mass, with all bands and valleys, is 0.78 mₑ. At the edge's own wavevector, the next band lies 0.45 eV lower. Among the states within 0.1 eV of the edge, that vertical distance falls to about 0.34 eV.", "With a gap under 0.1 eV the masses are unsure, since a slight error in the levels could close it, or change a light mass greatly."]}, "run_times": {"this_property": ["r²SCAN+rVV10 single point with band energies, 6 runs (12 atoms, 120 k-points): from 15 s (bands at 46 k-points) to 60 s (bands at 111 k-points) on 16 vCPUs (Intel Xeon), summing to 4.4 min.", "BoltzTraP2, band interpolation and Boltzmann transport (12 atoms, 4 bands, 637 irreducible k-points): 26 s on 4 vCPUs (AMD EPYC).", "Together these used 72 vCPU-minutes."]}}